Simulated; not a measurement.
{"formula": "SmCuIn", "space_group": "P-62m", "property": "electric field gradients and quadrupole couplings", "method": {"name": "r²SCAN", "program": "our DFT code", "known_error": "In our tests on 74 crystals, 83 quadrupole couplings of various elements lay typically 10% from the measured ones, and within 25% four times in five, though small ones can be far off."}, "notes": ["The gradients are for atoms at rest. Vzz is the tensor's principal value of largest size. A coupling is the size of eQVzz/h, for the isotope's tabulated quadrupole moment Q (Stone, IAEA, INDC(NDS)-0833, 2021). A site's number counts its element's sites in the structure's order.", "Spin–orbit coupling is left out, which can move the gradients at and beside In. In our tests it moved some heavy elements' by next to nothing, and Bi's in Bi₂Se₃ by over half.", "In our tests on five metals of lanthanides with 4f in the core, each relaxed in both codes, our DFT code's and VASP's gradients at atoms other than the lanthanide and Pt differed by up to a quarter, and small ones and their asymmetries by more.", "Any hyperfine field from the 4f moments of Sm is left out.", "The remaining notes are on the crystal's structure and ground state.", "Sm is calculated as trivalent, with its 4f electrons held in the core, so their moment and levels are left out. Its PAW file is pslibrary's, regenerated with an added f projector that was set by agreement with VASP."], "caution": "Some of these results are doubtful; see the notes after them.", "structure": {"cell": {"a": 7.475, "c": 4.044}, "sites": [["Sm", "3f", 0.4136, 0, 0], ["Cu", "1a", 0, 0, 0], ["Cu", "2d", "1/3", "2/3", 0.5], ["In", "3g", 0.7512, 0, 0.5]], "relaxed_in": "r²SCAN", "starting_structure": "a calculated one from the Materials Project"}, "values": {"sites": {"Sm": {"Vzz_1e21_V_per_m2": null}, "Cu1": {"Vzz_1e21_V_per_m2": 0.91, "asymmetry": 0.0, "Vzz_axis": "along c", "isotope": "63Cu", "quadrupole_coupling_size_MHz": 4.84, "highest_NQR_line_MHz": 2.42}, "Cu2": {"Vzz_1e21_V_per_m2": 4.26, "asymmetry": 0.0, "Vzz_axis": "along c", "isotope": "63Cu", "quadrupole_coupling_size_MHz": 22.7, "highest_NQR_line_MHz": 11.3}, "In": {"Vzz_1e21_V_per_m2": -5.82, "asymmetry": 0.64, "isotope": "115In", "quadrupole_coupling_size_MHz": 109, "highest_NQR_line_MHz": 17.5}}}, "ground_state": {"method": "r²SCAN", "program": "our DFT code", "energy_above_hull_meV_per_atom": 0, "magnetic_order_without_4f_moments": "none"}, "notes_on_the_results": {"notes": ["In 10²¹ V/m², Vzz comes out as +2.43 (asymmetry 0.74) at Sm. That isn't given as a value, since the 4f electrons are frozen as a round shell, which leaves out their own gradient.", "At Cu1, a coarser mesh of k-points changes the gradient by 6%.", "By Löwdin's projections, Cu1's d orbitals hold 9.71 electrons, and dxy + dx²−y² − (dxz + dyz)/2 − dz² is +0.01, with z along the axis of Vzz; Cu2's d orbitals hold 9.69 electrons, and dxy + dx²−y² − (dxz + dyz)/2 − dz² is +0.01, with z along the axis of Vzz. These counts move charge from anions to cations, so they compare only between sites with like neighbours, and to about 0.03 electron. A positive imbalance makes Vzz more positive, but uneven p orbitals, which aren't counted, often outweigh it.", "At In, a coarser mesh of k-points may change the gradient by up to a quarter, or by 0.04 × 10²¹ V/m² where it is small."]}, "run_times": {"this_property": ["Our DFT code, r²SCAN single point with electric field gradients (9 atoms, 2,420 k-points): 29 s on 16 vCPUs (AMD EPYC).", "Our DFT code, r²SCAN single point with electric field gradients (9 atoms, 1,296 k-points): 73 s on 4 vCPUs (AMD EPYC).", "Our DFT code, r²SCAN single point (9 atoms, 588 k-points): 54 s on 4 vCPUs (AMD EPYC).", "Together these used 16 vCPU-minutes."]}}